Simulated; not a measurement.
{"formula": "C15H16N2O4S", "space_group": "P-1", "property": "orbital make-up of the electronic states", "method": {"name": "r²SCAN+rVV10, with Löwdin's projections of the states", "program": "our DFT code", "known_error": "In our tests on 61 crystals, our DFT code and VASP agreed within 0.05 eV on a centre and 1 point on a share nine times in ten, but another choice of orbitals often changes a share by 10 to 60% of itself, and typically moves a centre by 0.1 eV, or by 0.3 for an early metal's d and 0.7 for a metal's p."}, "notes": ["Our DFT code projects the states on free atoms' orbitals, made orthogonal by Löwdin's method, and our own script averages over energy, so counts and shares are approximate.", "A shell's centre is the mean energy of the middle 80% of its filled states, over all its element's atoms, and its marks are the means around their 10% and 90% points. Its count includes its share of the bonds, so a formally empty shell has one too.", "Energies are from the valence-band top, and states are counted down to −12 eV. A shell may have gaps between its marks, so its centre is a mean and needn't be a level. Weight in a distant band can pull a mark far out, and the centre too.", "The shares of the highest filled and the lowest empty state are means over any states that are degenerate with them. Those within 0.3 eV can differ, since a flatter band nearby can outweigh that state.", "The rest of the states lies in shells that aren't named, such as most elements' outer s, or in no orbital, as between the atoms.", "The remaining notes are on the crystal's structure and ground state.", "In a crystal of molecules, the gap in r²SCAN+rVV10 was typically 35 to 45% narrower than by G₀W₀ in our tests."], "caution": "Some of these results are doubtful; see the notes after them.", "structure": {"cell": {"a": 8.862, "b": 9.368, "c": 9.834, "alpha": 69.36, "beta": 72.02, "gamma": 81.61}, "sites": [["C", "2i", 0.032, 0.3427, 0.3518], ["C", "2i", 0.0659, 0.6601, 0.7483], ["C", "2i", 0.0865, 0.6264, 0.2059], ["C", "2i", 0.1341, 0.1949, 0.3891], ["C", "2i", 0.1514, 0.4692, 0.2787], ["C", "2i", 0.1963, 0.0465, 0.2142], ["C", "2i", 0.2361, 0.2059, 0.4817], ["C", "2i", 0.2221, 0.0534, 0.0542], ["C", "2i", 0.2652, 0.348, 0.4826], ["C", "2i", 0.3008, 0.0748, 0.5703], ["C", "2i", 0.3214, 0.6813, 0.7602], ["C", "2i", 0.3226, 0.293, 0.1436], ["C", "2i", 0.3538, 0.3591, 0.5731], ["C", "2i", 0.3924, 0.0846, 0.6581], ["C", "2i", 0.4181, 0.2274, 0.6594], ["H", "2i", -0.0142, 0.6587, 0.288], ["H", "2i", 0.0462, 0.6431, 0.5434], ["H", "2i", 0.0503, 0.6286, 0.1088], ["H", "2i", 0.0606, 0.0968, 0.4507], ["H", "2i", 0.1293, 0.9871, 0.0567], ["H", "2i", 0.1781, 0.7087, 0.1689], ["H", "2i", 0.2177, 0.1693, -0.0229], ["H", "2i", 0.279, 0.9651, 0.5672], ["H", "2i", 0.2707, 0.7602, 0.8232], ["H", "2i", 0.3356, 0.5672, 0.8386], ["H", "2i", 0.3367, -0.0009, 0.0136], ["H", "2i", 0.367, 0.5105, 0.1048], ["H", "2i", 0.3714, 0.4711, 0.5729], ["H", "2i", 0.4343, 0.7195, 0.6784], ["H", "2i", 0.4433, 0.9822, 0.7258], ["H", "2i", 0.4887, 0.2364, 0.7283], ["O", "2i", 0.0124, 0.653, 0.8794], ["O", "2i", 0.1364, 0.9377, 0.3208], ["O", "2i", 0.2195, 0.6764, 0.6724], ["O", "2i", 0.2078, 0.4817, 0.3967], ["N", "2i", 0.2297, 0.1735, 0.2445], ["N", "2i", 0.2872, 0.4268, 0.1694], ["S", "2i", 0.4812, 0.2732, 0.0032]], "relaxed_in": "r²SCAN+rVV10", "starting_structure": "a measured one from the Crystallography Open Database"}, "values": {"filled_shells": {"C 2p": {"electrons_per_atom": 2.7, "centre_eV": -5.17, "lower_mark_eV": -9.4, "upper_mark_eV": -1.6}, "H 1s": {"electrons_per_atom": 0.7, "centre_eV": -5.38, "lower_mark_eV": -9.7, "upper_mark_eV": -3.0}, "O 2p": {"electrons_per_atom": 4.4, "centre_eV": -4.02, "lower_mark_eV": -7.9, "upper_mark_eV": -1.1}, "N 2p": {"electrons_per_atom": 3.6, "centre_eV": -5.87, "lower_mark_eV": -11.1, "upper_mark_eV": -0.9}, "S 3p": {"electrons_per_atom": 4.4, "centre_eV": -1.12, "lower_mark_eV": -4.9, "upper_mark_eV": 0.0}}, "shares_within_0.3_eV_of_the_valence_band_top_percent": {"S 3p": 49, "C 2p": 30, "O 2p": 10, "N 2p": 7, "H 1s": 1, "the rest": 2}, "shares_within_0.3_eV_of_the_conduction_band_bottom_percent": {"C 2p": 53, "O 2p": 13, "S 3p": 13, "N 2p": 11, "H 1s": 4, "the rest": 6}, "shares_of_the_highest_filled_state_percent": {"C 2p": 62, "O 2p": 20, "S 3p": 14, "N 2p": 3, "the rest": 1}, "shares_of_the_lowest_empty_state_percent": {"C 2p": 53, "O 2p": 13, "S 3p": 12, "N 2p": 12, "H 1s": 3, "the rest": 7}}, "ground_state": {"method": "r²SCAN+rVV10", "program": "our DFT code", "energy_above_hull_meV_per_atom": 203, "magnetic_order": "none"}, "notes_on_the_results": {"notes": ["What a shell has below the lowest energy that is counted, as in the 2s bands of N, O and F, is left out, so its count can be short. That limit may run through a band here, so the marks and centres of N 2p may depend on it."]}, "run_times": {"this_property": ["Our DFT code, r²SCAN+rVV10 single point with density of states (76 atoms, 3×3×3 k-mesh, 7×7×7 k-mesh for the density of states): 5.9 min on 16 vCPUs (Intel Xeon)."]}}